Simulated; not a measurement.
{"formula": "Na2CuNiF7", "space_group": "Imma", "property": "magnetic ordering temperature, exchange couplings and magnons", "method": {"name": "r²SCAN+U (U = 3 eV on Cu and 2.4 eV on Ni) fit to collinear orders' energies, with a classical Monte Carlo", "program": "The DFT code and UppASD 6.0.2", "known_error": "On oxides and fluorides with a U it was mostly too low, and came within a quarter of the measured ordering temperature for 7 of 9 in our first test but only 1 of 11 in a second, where it gave 0.1 to 2 times the measured one, and it was far too high for a ferromagnetic iodide."}, "notes": ["The couplings are from the energies of collinear orders, with the relaxed crystal held. 25 runs were made, in cells of up to 44 atoms. The k-meshes have 32 to 64 points.", "The Curie–Weiss temperature is much rougher than an ordering temperature, and can have the wrong sign where couplings compete.", "With the same couplings, quantum spins S would have mean-field and Curie–Weiss temperatures (S + 1)/S times as large as these classical ones.", "With a U the couplings and magnons may still be too strong. Classical spins order too low, which can hide that in the temperature.", "The remaining notes are on the crystal's structure and ground state.", "In our tests on five chlorides and bromides, the gap in r²SCAN with a U was up to 1.5 eV too narrow. We have tested no fluoride, whose gap may be several eV too narrow.", "r²SCAN+U can choose the wrong magnetic order, or give one to a crystal that really has none.", "Where Cu is beyond divalent, the gap and the moments can be false: r²SCAN with a U gave both to LaCuO₃, whose films are paramagnetic metals (Wang et al., arXiv:2504.07369, 2025)."], "values": {"curie_temperature_K": null}, "structure": {"cell": {"a": 7.105, "b": 10.138, "c": 7.346}, "sites": [["Na", "4a", 0, 0, 0], ["Na", "4c", 0.25, 0.25, 0.25], ["Cu", "4b", 0, 0, 0.5], ["Ni", "4d", 0.25, 0.25, 0.75], ["F", "4e", 0, 0.25, 0.8605], ["F", "8h", 0, 0.0909, 0.2723], ["F", "16j", 0.1975, 0.1155, 0.5654]], "relaxed_in": "r²SCAN+U (U = 3 eV on Cu and 2.4 eV on Ni)", "starting_structure": "a guess, made by putting other elements into another crystal's structure, and relaxing or resizing it with learned potentials"}, "ground_state": {"method": "r²SCAN+U", "program": "dft", "energy_above_hull_meV_per_atom": 0, "magnetic_order": "ferrimagnetic"}, "notes_on_the_results": {"notes": ["Without a U, this fit gave KCuF₃ five times its measured temperature, so with spins on Cu none of the figures below is given as a value.", "They are fitted to E = −Σ J e·e over pairs of unit vectors, so a positive J favours parallel spins. There are 15 couplings, out to 7.3 Å, which take in those of longer bonds. Of the couplings, 8 are too small to tell from none, and taken as none. The fit misses the energies by 0.35 meV per spin, where those energies span 96 meV per spin. The spins are Cu 2.0 and Ni 2.0 μB, by the orders' net moments.", "The chief couplings in meV, each with the first atom's number of such neighbours and how their spins lie: Cu–Ni −22.6 (4 at 3.60 Å, opposed), −1.5 (4 at 6.18 Å, opposed), +0.24 (4 at 6.32 Å, opposed); Cu–Cu −1.3 (2 at 5.07 Å, parallel), −0.7 (4 at 7.20 Å, parallel); Ni–Ni −0.5 (4 at 6.26 Å, parallel), −0.6 (4 at 7.20 Å, parallel).", "All of one atom's couplings add up to: Cu +90.1, Ni +91.0 meV. In such a sum each counts as positive where it favours this order. In the model, parallel spins lie 95 meV per spin above this order, with the structure held.", "In the model this order is stable against every small turn, so no spiral, canting or other order lies lower.", "In a classical Monte Carlo (UppASD) it orders at 218 K, against 350 K in mean field. The Curie–Weiss temperature is −387 K for these classical spins.", "Magnons, by UppASD's linear spin-wave theory without anisotropy: their band is 91 meV wide, and long waves travel at 33 km/s in the fastest direction and 23 in the slowest."]}, "run_times": {"this_property": ["r²SCAN+U single point, 2 runs (22 atoms, 4×4×4 k-mesh, spin-polarised): 15 s each on 4 vCPUs (AMD EPYC).", "r²SCAN+U single point, 23 runs (spin-polarised): from 8 s (22 atoms, 4×4×4 k-mesh) to 44 s (44 atoms, 32 k-points) on 16 vCPUs, summing to 8.6 min.", "UppASD, classical Heisenberg Monte Carlo temperature scan with the model's ground state and spin waves (4 spins and 38 couplings per cell, supercells of some thousands of spins): 18 s on 16 vCPUs (AMD EPYC).", "Together these used 2.4 vCPU-hours."]}}